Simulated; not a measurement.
{"formula": "SrCuAlSi2", "space_group": "I-4m2", "property": "plasma frequency and Fermi velocity", "method": {"name": "r²SCAN", "program": "The DFT code and BoltzTraP2 26.3.1", "known_error": "In our tests on 28 metals, its plasma frequencies missed the measured ones by 13% in the median and were mostly too high, most of all in the magnets Fe and FeSn, at 1.7 and 2.6 times the measured."}, "notes": ["BoltzTraP2 interpolated the bands from 3864 irreducible k-points. The sums over the Fermi surface are at 300 K, without spin–orbit coupling. The plasma frequency is Drude's, unscreened. All electrons are taken to have one mean free path λ, which isn't calculated. Correlations that make electrons heavier are left out."], "structure": {"cell": {"a": 4.242, "c": 10.252}, "sites": [["Sr", "2a", 0, 0, 0], ["Cu", "2c", 0, 0.5, 0.25], ["Al", "2d", 0, 0.5, 0.75], ["Si", "4e", 0, 0, 0.3816]], "relaxed_in": "r²SCAN", "starting_structure": "a calculated one from the Alexandria database"}, "values": {"plasma_frequency_eV": 3.41, "rms_fermi_velocity_1e5_m_per_s": 6.89, "resistivity_times_mean_free_path_1e-16_ohm_m2": 30.8, "lowest_plasma_frequency_eV": 2.89, "highest_plasma_frequency_eV": 3.64, "resistivity_times_mean_free_path_along_best_axis_1e-16_ohm_m2": 28.3, "resistivity_times_mean_free_path_along_worst_axis_1e-16_ohm_m2": 37.3}, "ground_state": {"method": "r²SCAN", "program": "dft", "energy_above_hull_meV_per_atom": 34, "magnetic_order": "none"}, "notes_on_the_results": {"notes": ["The plasma frequency is 3.64 eV in the ab plane and 2.89 along c, with a root mean square of 3.41. On their own k-mesh, these sums have 0.17 states per eV and atom at the Fermi level.", "The resistivity times λ is 28.3 × 10⁻¹⁶ Ω m² in the ab plane and 37.3 along c, with a harmonic mean of 30.8."]}, "run_times": {"this_property": ["r²SCAN single point with band energies, 6 runs (5 atoms, 512 k-points): from 12 s (bands at 89 k-points) to 28 s (bands at 320 k-points) on 4 vCPUs (AMD EPYC), summing to 2.1 min.", "r²SCAN single point with band energies, 4 runs (5 atoms, 512 k-points): from 8 s (bands at 525 k-points) to 15 s (bands at 1,932 k-points) on 16 vCPUs (AMD EPYC), summing to 52 s.", "BoltzTraP2, band interpolation and Boltzmann transport, 4 runs (5 atoms, 4 bands): from 6 s (89 irreducible k-points) to 22 s (1,391 irreducible k-points) on 4 vCPUs (AMD EPYC), summing to 44 s.", "BoltzTraP2, band interpolation and Boltzmann transport (5 atoms, 4 bands, 3,864 irreducible k-points): 83 s on 32 vCPUs (AMD EPYC).", "Together these used 70 vCPU-minutes."]}}